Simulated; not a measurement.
{"step": "AlH(CH3)Cl* → AlHCl* + CH3*", "face": "NiAl(110)", "about": "Part of a network of reactions for the thermal atomic layer deposition of NiAl on itself. The slab was cut from the crystal at rev-vdW-DF2's lattice (a = 2.881 Å), and is 6.2 Å thick, with its lowest 50% of atoms held and Al and Ni outermost. In rev-vdW-DF2 it had the lowest surface energy of 8 endings of 5 low-index faces that aren't polar, each in its smallest cell, at chemical potentials midway between those of the film's equilibria with its two neighbouring solids. In rev-vdW-DF2's tests of this slab with Cl, CO and an adatom, a finer k-mesh than the energies' moved an energy of adsorption by up to 0.02 eV (1.2%), a wider cell (where the site was the same) by 0.01 eV (1.1%), and more held layers by 0.04 eV (2.9%), where the percentages are of those energies' mean size.", "method": "Plane-wave PAW DFT in our DFT code. rev-vdW-DF2 made the structures and vibrations, from starts that learned potentials proposed, and r²SCAN+rVV10, optB88-vdW and RPBE are single points on those structures. optB88-vdW is close kin to rev-vdW-DF2, so their agreement shows little, and RPBE has no dispersion, so it binds large fragments too weakly. A star marks what is adsorbed. Each fragment is alone in its cell on a clean face, where a film that grows is crowded and rough. Energies are electronic, with no zero-point energy unless they say so. The slab is Al32Ni32, with its lowest 32 atoms held, in a cell of 0.94 nm² by 25 Å, with a dipole correction. Its k-mesh is 2×2 shifted for structures and 3×3 for energies, which are extrapolated from a Gaussian smearing of 0.2 eV. Each energy had a search for lower electronic states. rev-vdW-DF2's also tested for a magnet, and the other methods have spin only where it found one. Wavenumbers are with the slab held still, so by the reduced mass the stretch of a bond to one of its atoms is too low, by up to about half where that atom is much the lighter. Reactants and products are each at their lowest found, and apart, from runs that aren't among those timed here. Free molecules and solids were relaxed in rev-vdW-DF2 too, in cells and meshes of their own, and each method has one cutoff for them and the slab. Atoms count as bonded within 1.22 times the sum of their covalent radii plus 0.1 Å, and hollows of different stacking aren't told apart.", "search": "The learned potential PET-MAD began 18 scans and 40 guesses with the bonds half made, and refined the lowest, which it also tried at 24 other places. Another learned potential climbed from 32 copies of the lowest tops. DFT tried 1 of the lowest paths, and a lower one may exist. Moves between sites and conformers are taken to be faster than the step. One calculator jumped between all these structures, which is the likely cause of any warning on its trajectory's energy.", "known_errors": ["Against 15 barriers of small molecules on Ru, Rh, Ir and NiAl, derived from measurements (three are those of functionals that match molecular beams, one of them RPBE), the mean absolute error was 0.41 eV (46% of the mean size) in rev-vdW-DF2, 0.50 (55%) in r²SCAN+rVV10, 0.35 (39%) in optB88-vdW and 0.16 (18%) in RPBE. On average rev-vdW-DF2 put the 7 from the gas 0.56 eV (77%) too low, the 5 splittings on the surface 0.29 eV (31%) too low and the 3 recombinations 0.28 eV (22%) too high. In rev-vdW-DF2, 29 differences between them of over 0.2 eV (0.87 on average) were 58% off, and 86% had the right sign. So rev-vdW-DF2 missed our pass mark (0.2 eV and 25%, with differences under 50% off and 85% right in sign). RPBE met it. Trends between faces are barely tested. No measured case had a halogen, a precursor or a large ligand, or was on Mo or a silicide.", "In all 26 whole reactions that were checked against tabulated enthalpies (of metal halides, carbonyls and RuO₄), all four methods put the way from the gaseous precursor to the film too far uphill, by a mean 1.6 to 1.9 eV a molecule (47% to 57% of the mean size). Their spread doesn't show this error, and how it's shared among the steps is unknown.", "A random 162 steps were searched again on PET-MAD alone, about three times as hard and from another seed. In rev-vdW-DF2 its top was over 0.1 eV lower (about 14% of a typical barrier) in 24, and that much higher in 11. Only 10 of the lower ones were converged saddles that lead to the products, and those were at most 0.5 eV lower.", "As a test of the program alone, VASP made r²SCAN+rVV10 single points on the same structures for 1099 steps of smaller fragments without spin. Its barriers differed from our DFT code's by a mean 0.004 eV (0.6% of their mean size), and by at most 0.03."], "outcome": "The top is a saddle that was converged on DFT's forces, with a negative curvature along its mode. DFT relaxations from its two sides gave the structures before and after it. Those could stop at 0.05 eV/Å, so either may be a shelf and no true minimum.", "top_above_the_reactants_eV": {"rev-vdW-DF2": 0.77, "r²SCAN+rVV10": 0.72, "optB88-vdW": 0.79, "RPBE": 0.86, "range": "0.14 eV, 18% of their mean size (0.07 eV without RPBE)"}, "top_above_the_free_molecule_eV": {"rev-vdW-DF2": -1.17, "r²SCAN+rVV10": -1.55, "optB88-vdW": -1.08, "RPBE": -0.33, "range": "1.22 eV, 118% of their mean size (0.47 eV without RPBE)", "signs": "agree"}, "reaction_energy_eV": {"rev-vdW-DF2": 0.66, "r²SCAN+rVV10": 0.51, "optB88-vdW": 0.76, "RPBE": 0.73, "range": "0.25 eV, 38% of their mean size (0.25 eV without RPBE)", "signs": "agree"}, "rates": {"about": "By transition-state theory, at kT/h over the highest in free energy of the top and the two sides, with no tunnelling, diffusion or count of equivalent paths. Where two fragments meet, a constant is per site, and is to be multiplied by both coverages. The adsorbate's atoms vibrate harmonically on a rigid slab, with imaginary modes and those under 50 cm⁻¹ raised to that, which understates the entropy of what is loosely bound.", "°C": [200, 300, 400], "forward": {"rev-vdW-DF2_zero_point_change_to_the_top_eV": -0.03, "rev-vdW-DF2_prefactor_over_the_top_at_300_°C_per_s": "1.2e+12", "log10_rate_constant_per_s": {"rev-vdW-DF2": [4.2, 5.6, 6.5], "r²SCAN+rVV10": [4.7, 6.0, 6.9], "optB88-vdW": [3.9, 5.3, 6.3], "RPBE": [3.2, 4.8, 5.8], "range": [1.5, 1.2, 1.1], "range_without_RPBE": [0.8, 0.7, 0.6]}}, "backward": {"rev-vdW-DF2_zero_point_change_to_the_top_eV": 0.01, "rev-vdW-DF2_prefactor_over_the_top_at_300_°C_per_s": "4.3e+12", "log10_rate_constant_per_s": {"rev-vdW-DF2": [11.4, 11.7, 11.8], "r²SCAN+rVV10": [10.4, 10.8, 11.1], "optB88-vdW": [12.2, 12.3, 12.4], "RPBE": [11.2, 11.5, 11.7], "range": [1.8, 1.5, 1.3], "range_without_RPBE": [1.8, 1.5, 1.3]}}, "from_the_gas": {"about": "Of an ideal gas that is trapped at every collision, and then either leaves or takes this step, on 15 sites a nm².", "collisions_per_site_and_s_at_10_Pa": [9100.0, 8300.0, 7600.0], "log10_chance_per_collision": {"rev-vdW-DF2": [0.0, 0.0, 0.0], "r²SCAN+rVV10": [0.0, 0.0, 0.0], "optB88-vdW": [0.0, 0.0, 0.0], "RPBE": [-2.2, -2.6, -2.9], "range": [2.2, 2.6, 2.9], "range_without_RPBE": [0.0, 0.0, 0.0]}}}, "in_rev-vdW-DF2": {"apart": {"AlH(CH3)Cl*": "Al to 2 Al and 2 Ni; Cl to 1 Al; H to 1 Ni", "AlHCl*": "Al to 2 Al and 2 Ni; H to 1 Ni", "CH3*": "C to 1 Al and 2 Ni"}, "along_the_path": {"before": {"eV_against_the_top_on_the_structures_mesh": -0.78, "parting_Al1–C2_Å": 1.96, "bonded": "Al to 2 Al and 2 Ni; Cl to 1 Al; H to 1 Ni"}, "top": {"eV_against_the_top_on_the_structures_mesh": 0.0, "parting_Al1–C2_Å": 2.96, "bonded": "Al to 2 Al and 2 Ni; C to 1 Al; H to 1 Ni"}, "after": {"eV_against_the_top_on_the_structures_mesh": -0.04, "parting_Al1–C2_Å": 3.3, "bonded": "Al to 2 Al and 2 Ni; C to 1 Al and 1 Ni; H to 1 Ni"}}, "at_the_top": {"bonds_to_the_slab_Å": {"Al1–Ni(s)": [2.32, 2.4], "Al1–Al(s)": [2.75, 2.79], "C2–Al(s)": [2.08], "H7–Ni(s)": [1.56]}, "own_bonds_Å": {"C2–H3": 1.1, "C2–H4": 1.12, "C2–H5": 1.1, "Al1–Cl6": 2.11, "Al1–H7": 1.86}, "bader_charge_e": -0.14, "bader_charges_e": {"Al1": 1.78, "C2": -0.69, "H3": 0.01, "H4": -0.01, "H5": 0.02, "Cl6": -0.8, "H7": -0.46}, "work_function_eV": {"clean": 4.89, "with_it": 5.06}, "d_band_centre_of_the_bonded_atoms_when_clean_eV": -1.53, "largest_move_of_a_slab_atom_Å": 0.17, "wavenumbers_cm-1": "95i 51 64 128 160 172 208 238 362 389 549 565 614 867 1180 1351 1365 1609 2760 2922 2994", "structure_Å": "Al1 0.00 0.00 1.77; C2 -2.09 2.08 1.99; H3 -1.23 2.15 2.67; H4 -2.50 3.12 1.94; H5 -2.88 1.48 2.47; Cl6 0.06 -0.28 3.86; H7 0.96 1.57 1.51; Al(s) 1.76 -1.15 -0.06; Al(s) -1.73 1.31 0.09; Ni(s) -0.78 -1.07 -0.14; Ni(s) 0.93 1.29 -0.03"}}, "notes": ["No barrier was sought between the gas and its adsorbed state."], "run_times": ["a search for a fragment's poses with the learned potential PET-MAD (71 atoms): 443 s on 16 vCPUs (AMD EPYC).", "a search for a step's saddles with the learned potential PET-MAD (71 atoms): 741 s on 16 vCPUs (AMD EPYC).", "rev-vdW-DF2 search for a saddle and its ends in our DFT code, with the learned potential PET-MAD choosing the steps (71 atoms): 324 s on 16 vCPUs (AMD EPYC).", "rev-vdW-DF2 relaxation of a slab in our DFT code (64 atoms): 23 s on 16 vCPUs (AMD EPYC).", "rev-vdW-DF2 single point on a slab in our DFT code, with a search for lower electronic states, 3 runs (64 to 71 atoms): 12 to 251 s each on 16 vCPUs (AMD EPYC).", "r²SCAN+rVV10 single point on a slab in our DFT code, with a search for lower electronic states, 2 runs (64 to 71 atoms): 68 to 133 s each on 16 vCPUs (AMD EPYC).", "optB88-vdW single point on a slab in our DFT code, with a search for lower electronic states, 2 runs (64 to 71 atoms): 25 to 34 s each on 16 vCPUs (AMD EPYC).", "RPBE single point on a slab in our DFT code, with a search for lower electronic states, 2 runs (64 to 71 atoms): 17 to 33 s each on 16 vCPUs (AMD EPYC).", "searches for saddles and their ends with a learned potential, and not DFT (71 atoms): 19 s on one shared H100.", "rev-vdW-DF2 force constants of an adsorbate by finite differences in our DFT code, 2 runs (71 atoms): 220 to 386 s each on 16 vCPUs (AMD EPYC)."]}